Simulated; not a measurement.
{"formula": "InMoF6", "space_group": "Fm-3m", "property": "band gap", "method": {"name": "HSE06, without phonons or spin–orbit coupling", "program": "dft", "known_error": "In our one test on a magnet of a 4d or 5d metal HSE06's gap was about 2 eV wider than the measured one, and in 44 magnetic insulators of 3d metals it missed by 0.7 eV on average."}, "notes": ["Those differ slightly, which adds to the error of any difference between the runs, and can by itself fail a check.", "Excitations within a partly filled d shell can absorb light far below this gap.", "HSE06 with spin–orbit coupling isn't set up here for magnets.", "Spin–orbit coupling, which is left out, may change this gap.", "An atomic sphere holds only a third to three quarters of a 4d or 5d ion's spin.", "The remaining notes are on the crystal's structure and ground state.", "The gap in r²SCAN+U may be too narrow, but a U on Mo or W can also open a gap in a crystal that is really a metal.", "r²SCAN+U can choose the wrong magnetic order, or give one to a crystal that really has none."], "caution": "The crystal's structure or ground state is in some doubt; see the notes after the results.", "values": {"band_gap_eV": 3.07, "gap_type": "direct", "valence_top_at": "X", "conduction_bottom_at": "X", "least_direct_gap_eV": 3.07, "band_gap_with_spin_orbit_eV": null, "sizes_of_the_largest_moments_within_atomic_spheres_μB": {"Mo": 1.77}}, "structure": {"cell": {"a": 8.253}, "sites": [["In", "4a", 0, 0, 0], ["Mo", "4b", 0.5, 0.5, 0.5], ["F", "24e", 0.2502, 0, 0]], "relaxed_in": "r²SCAN+U (U = 2.7 eV on Mo)", "starting_structure": "a calculated one from the Alexandria database"}, "ground_state": {"method": "r²SCAN+U", "program": "dft", "energy_above_hull_meV_per_atom": 29, "band_gap_eV": 3.17, "magnetic_order": "ferromagnetic", "kind_of_order_is_decided_in_this_method": false}, "notes_on_the_results": {"notes": ["Both edges belong to the majority spin.", "The remaining notes are on the crystal's structure and ground state.", "The magnetic order is undecided, since the lowest states are too close to rank with confidence.", "The gap depends on the order: in r²SCAN+U and on the same k-points, another state, with opposed spins and no net moment, has a gap that is 0.14 eV wider."]}, "run_times": {"this_property": ["HSE06 single point (8 atoms, 4×4×4 k-mesh, spin-polarised): 13 s on 16 vCPUs (AMD EPYC).", "PBEsol+U single point (8 atoms, 16 k-points, spin-polarised): 5 s on 4 vCPUs (AMD EPYC).", "HSE06 single point (8 atoms, 4×4×4 k-mesh, spin-polarised): 20 s on 16 vCPUs (AMD EPYC).", "Together these used 9.1 vCPU-minutes."]}}